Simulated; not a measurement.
{"formula": "La4AsP2S", "space_group": "Imma", "property": "Bader charges", "method": {"name": "r²SCAN+rVV10, with Bader's analysis of the density", "program": "our DFT code", "known_error": "In our tests on over 100 crystals, our DFT code's and VASP's mean charges of an element differed by 0.01 e in the median, and by about 0.3 e at most, in perchlorates, where our DFT code's match a calculation with all the electrons."}, "notes": ["A Bader charge is not an oxidation state: in a salt it's usually smaller, and in an alloy it also counts how the atoms share the space.", "Our own script averages the atoms' charges, and gives any maximum of the density on a bond between two like atoms of a non-metal or metalloid to those atoms.", "Electrons between the atoms, as in an electride, count as an atom's unless the density has a maximum there."], "values": {"mean_charges_e": {"La": 1.68, "As": -1.7, "P": -1.78, "S": -1.45}, "mean_basin_volumes_Å3": {"La": 22.6, "As": 34.5, "P": 32.5, "S": 30.3}}, "structure": {"cell": {"a": 8.538, "b": 8.543, "c": 12.064}, "sites": [["La", "8h", 0, 0.0038, 0.7515], ["La", "8i", 0.2458, 0.25, 0.998], ["As", "4c", 0.25, 0.25, 0.25], ["P", "4a", 0, 0, 0], ["P", "4d", 0.25, 0.25, 0.75], ["S", "4b", 0, 0, 0.5]], "relaxed_in": "r²SCAN+rVV10", "starting_structure": "a calculated one from the Alexandria database"}, "ground_state": {"method": "r²SCAN+rVV10", "program": "our DFT code", "energy_above_hull_meV_per_atom": 5, "magnetic_order": "none"}, "run_times": {"this_property": ["Our DFT code, r²SCAN+rVV10 single point with Bader charges (16 atoms, 192 k-points): 22 s on 16 vCPUs (AMD EPYC)."]}}